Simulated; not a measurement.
{"series": "HBr* + O* → OH* + Br*, on the clean faces of conductors", "what_changes": "the face", "about": "These values are gathered from the members' own records, and the series may have further members that aren't given here. A pair of members is compared in the methods that have both. The methods disagree on it if two put it in opposite orders, each by more than any stated margin, and it's otherwise too close to tell if one is within that margin. Signs are counted likewise. A percentage is null where the mean size is within the margin. Agreement between methods doesn't show that they're right.", "quantities": [{"quantity": "the reaction's energy, in eV", "methods_and_checks": ["Plane-wave PAW DFT. rev-vdW-DF2 made the structures and vibrations, from starts that learned potentials proposed, and r²SCAN+rVV10, optB88-vdW and RPBE are single points on those structures. optB88-vdW is close kin to rev-vdW-DF2, so their agreement shows little, and RPBE has no dispersion, so it binds large fragments too weakly. A star marks what is adsorbed. Each fragment is alone in its cell on a clean face, where a film that grows is crowded and rough. Energies are electronic, with no zero-point energy unless they say so. Against 9 binding energies of H, O and small molecules on Ru, Rh and Ir, derived from measurements, the mean absolute error was 0.33 eV (29% of the mean size) in rev-vdW-DF2, 0.49 (43%) in r²SCAN+rVV10, 0.33 (29%) in optB88-vdW and 0.29 (25%) in RPBE. In rev-vdW-DF2, all of them were too strong. RPBE's error is mostly that of NH₃ and two alkanes, which it binds too weakly or not at all. In rev-vdW-DF2, 7 differences between them of over 0.2 eV (0.61 on average) were 25% off, and 100% had the right sign. So rev-vdW-DF2 missed our pass mark (0.2 eV and 25%, with differences under 50% off and 85% right in sign). Trends between faces are barely tested. No measured case had a halogen, a precursor or a large ligand, or was on Mo or a compound."], "members": [{"member": "Mo(110)", "rev-vdW-DF2": -1.44, "r²SCAN+rVV10": -1.61, "optB88-vdW": -1.44, "RPBE": -1.38}, {"member": "Mo(111)", "rev-vdW-DF2": -1.87, "r²SCAN+rVV10": -2.14, "optB88-vdW": -1.9, "RPBE": -1.96}, {"member": "Mo(321)", "rev-vdW-DF2": -1.95, "r²SCAN+rVV10": -2.14, "optB88-vdW": -1.99, "RPBE": -2.11}, {"member": "Mo₃Si(110)", "rev-vdW-DF2": -1.02, "r²SCAN+rVV10": -1.11, "optB88-vdW": -1.02, "RPBE": -1.21}, {"member": "Mo₅Si₃(110)", "rev-vdW-DF2": -1.3, "r²SCAN+rVV10": -1.42, "optB88-vdW": -1.29, "RPBE": -1.23}, {"member": "W(110)", "rev-vdW-DF2": -1.22, "r²SCAN+rVV10": -1.39, "optB88-vdW": -1.17, "RPBE": -1.05}, {"member": "hexagonal MoSi₂(10-11)", "note": "Br* moves an atom of the slab by 0.8 Å, so it doesn't simply lie on the face as that was cut.", "rev-vdW-DF2": -1.3, "r²SCAN+rVV10": -1.55, "optB88-vdW": -1.28, "RPBE": -0.98}, {"member": "tetragonal MoSi₂(110)", "rev-vdW-DF2": -0.86, "r²SCAN+rVV10": -0.91, "optB88-vdW": -0.89, "RPBE": -0.91}, {"member": "tetragonal MoSi₂(112)", "rev-vdW-DF2": -1.71, "r²SCAN+rVV10": -1.93, "optB88-vdW": -1.67, "RPBE": -1.95}, {"member": "β-Mo₂N(001)", "rev-vdW-DF2": -1.85, "r²SCAN+rVV10": -2.03, "optB88-vdW": -1.83, "RPBE": -1.72}], "agreement": {"margin": 0.05, "all methods but RPBE": {"on_each_member's_sign": {"agree": 10, "disagree": 0}, "on_each_pair's_order": {"agree": 41, "disagree": 0, "too_close_to_tell": 4}}, "all methods": {"on_each_member's_sign": {"agree": 10, "disagree": 0}, "on_each_pair's_order": {"agree": 35, "disagree": 5, "too_close_to_tell": 5}}, "r²SCAN+rVV10 against rev-vdW-DF2": {"on_each_member's_sign": {"agree": 10, "disagree": 0}, "on_each_pair's_order": {"agree": 41, "disagree": 0, "too_close_to_tell": 4}, "mean_difference": -0.171, "mean_absolute_difference_as_percent_of_the_mean_size": 11.8, "mean_absolute_difference_in_changes_between_members_as_percent_of_their_mean_size": 18.1}, "optB88-vdW against rev-vdW-DF2": {"on_each_member's_sign": {"agree": 10, "disagree": 0}, "on_each_pair's_order": {"agree": 43, "disagree": 0, "too_close_to_tell": 2}, "mean_difference": 0.004, "mean_absolute_difference_as_percent_of_the_mean_size": 1.7, "mean_absolute_difference_in_changes_between_members_as_percent_of_their_mean_size": 8.0}, "RPBE against rev-vdW-DF2": {"on_each_member's_sign": {"agree": 10, "disagree": 0}, "on_each_pair's_order": {"agree": 37, "disagree": 4, "too_close_to_tell": 4}, "mean_difference": 0.002, "mean_absolute_difference_as_percent_of_the_mean_size": 10.2, "mean_absolute_difference_in_changes_between_members_as_percent_of_their_mean_size": 47.3}}}, {"quantity": "the barrier, as the rise from the reactants to the highest of them, the top and the products, in eV", "methods_and_checks": ["Plane-wave PAW DFT. rev-vdW-DF2 made the structures and vibrations, from starts that learned potentials proposed, and r²SCAN+rVV10, optB88-vdW and RPBE are single points on those structures. optB88-vdW is close kin to rev-vdW-DF2, so their agreement shows little, and RPBE has no dispersion, so it binds large fragments too weakly. A star marks what is adsorbed. Each fragment is alone in its cell on a clean face, where a film that grows is crowded and rough. Energies are electronic, with no zero-point energy unless they say so. Against 15 barriers of small molecules on Ru, Rh, Ir and NiAl, derived from measurements (three are those of functionals that match molecular beams, one of them RPBE), the mean absolute error was 0.41 eV (46% of the mean size) in rev-vdW-DF2, 0.50 (55%) in r²SCAN+rVV10, 0.35 (39%) in optB88-vdW and 0.16 (18%) in RPBE. On average rev-vdW-DF2 put the 7 from the gas 0.56 eV (77%) too low, the 5 splittings on the surface 0.29 eV (31%) too low and the 3 recombinations 0.28 eV (22%) too high. In rev-vdW-DF2, 29 differences between them of over 0.2 eV (0.87 on average) were 58% off, and 86% had the right sign. So rev-vdW-DF2 missed our pass mark (0.2 eV and 25%, with differences under 50% off and 85% right in sign). RPBE met it. Trends between faces are barely tested. No measured case had a halogen, a precursor or a large ligand, or was on Mo or a silicide."], "members": [{"member": "Mo(110)", "rev-vdW-DF2": 0.02, "r²SCAN+rVV10": 0.01, "optB88-vdW": 0.02, "RPBE": 0.07}, {"member": "Mo(111)", "rev-vdW-DF2": 0.02, "r²SCAN+rVV10": 0.0, "optB88-vdW": 0.02, "RPBE": 0.04}, {"member": "Mo(321)", "rev-vdW-DF2": 0.09, "r²SCAN+rVV10": 0.1, "optB88-vdW": 0.05, "RPBE": 0.0}, {"member": "Mo₃Si(110)", "note": "In DFT a rough band between a minimum of the reactants and one of the products showed no saddle above both, so the top is the highest minimum on it.", "rev-vdW-DF2": 0.0, "r²SCAN+rVV10": 0.0, "optB88-vdW": 0.0, "RPBE": 0.0}, {"member": "Mo₅Si₃(110)", "rev-vdW-DF2": 0.04, "r²SCAN+rVV10": 0.05, "optB88-vdW": 0.06, "RPBE": 0.09}, {"member": "W(110)", "note": "On the lowest proposed path DFT found no saddle, and its start relaxed straight to the products.", "rev-vdW-DF2": 0.0, "r²SCAN+rVV10": 0.0, "optB88-vdW": 0.0, "RPBE": 0.0}, {"member": "hexagonal MoSi₂(10-11)", "note": "Br* moves an atom of the slab by 0.8 Å, so it doesn't simply lie on the face as that was cut.", "rev-vdW-DF2": 0.16, "r²SCAN+rVV10": 0.19, "optB88-vdW": 0.19, "RPBE": 0.23}, {"member": "tetragonal MoSi₂(110)", "r²SCAN+rVV10": 0.27, "RPBE": 0.24}, {"member": "tetragonal MoSi₂(112)", "note": "The top moves distant atoms of the slab by up to 0.48 Å, so its energy may include a change of the face itself.", "rev-vdW-DF2": 0.0, "r²SCAN+rVV10": 0.0, "optB88-vdW": 0.0, "RPBE": 0.02}, {"member": "β-Mo₂N(001)", "note": "On the lowest proposed path DFT found no saddle, and its start relaxed straight to the products.", "rev-vdW-DF2": 0.1, "r²SCAN+rVV10": 0.03, "optB88-vdW": 0.09, "RPBE": 0.05}]}]}